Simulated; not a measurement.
{"formula": "LiCoO2", "space_group": "R-3m", "property": "the phonon spectrum, its stability, and the vibrational entropy and zero-point energy", "method": {"name": "harmonic phonons, starting from the crystal as relaxed in r²SCAN+U (U = 2.3 eV on Co)", "program": "dft", "settings": {"functional": "r2SCAN+U"}, "run_in": "r²SCAN+U", "as_run": ["Harmonic phonons with r²SCAN+U, by frozen waves at 8 distinct wavevectors, interpolated by phonopy from a superlattice that is at least 11 Å across. The LO–TO splitting is from Born charges and ε∞ found by perturbation theory with r²SCAN+U."], "by_quantity": ["standard entropy: r²SCAN+U, harmonic, at 298 K", "heat capacity: r²SCAN+U, harmonic, at constant volume, at 298 K", "highest phonon at Γ without LO–TO splitting: r²SCAN+U, harmonic"], "in_general": "Force constants come from frozen waves, after relaxing the crystal again if the functional is another, and the LO–TO splitting from Born charges. Anharmonicity is left out, so a structure that heat keeps stable can have imaginary modes. Soft modes depend strongly on the cell, and therefore on the functional. Nine in ten simple crystals' entropies lie within 6% of measured ones (76 tests; CRC Handbook; Robie and Hemingway, 1995). The DFT code gives the forces and Born charges. Our own scripts find the force constants and frequencies at the calculated wavevectors. phonopy interpolates between them, and the scripts sum over its modes."}, "notes": ["Dispersion: every mode's frequency in cm⁻¹ along three lines from Γ, in the reciprocal axes of the conventional cell, up to the wave that doubles the primitive cell. A point with * is interpolated. At ζ = 0 the modes have the field of a long wave along that line."], "values": {"has_no_imaginary_phonon_by_r²SCAN+U": true, "lowest_optical_phonon_at_Γ_(negative_if_imaginary)_by_r²SCAN+U_in_cm⁻¹": 248, "highest_phonon_at_Γ_without_the_LO_shift_by_r²SCAN+U_in_cm⁻¹": 616, "lowest_phonon_among_the_waves_that_double_the_cell_(negative_if_imaginary)_by_r²SCAN+U_in_cm⁻¹": 88, "most_imaginary_phonon_(negative_or_0_if_there_is_none)_by_r²SCAN+U_in_cm⁻¹": 0, "top_of_the_phonon_spectrum_by_r²SCAN+U_in_cm⁻¹": 712, "mean_phonon_frequency_by_r²SCAN+U_in_cm⁻¹": 434, "ratio_of_the_lowest_phonon_gap's_upper_edge_to_its_lower_(1_if_there_is_no_gap)_by_r²SCAN+U": 1, "zero-point_energy_by_r²SCAN+U_in_meV_per_atom": 80.8, "vibrational_entropy_at_298_K_by_r²SCAN+U_in_J/(K·mol_of_atoms)": 12.5, "harmonic_heat_capacity_at_298_K_by_r²SCAN+U_in_J/(K·mol_of_atoms)": 17.3}, "structure": {"cell": {"a": 2.807, "c": 14.002}, "sites": [["Li", "3a", 0, 0, 0], ["Co", "3b", 0, 0, 0.5], ["O", "6c", 0, 0, 0.2398]], "relaxed_in": "r²SCAN+U (U = 2.3 eV on Co)", "starting_structure": "a measured one from the Crystallography Open Database"}, "notes_on_the_results": {"notes": ["Harmonic phonons with r²SCAN+U, by frozen waves at 8 distinct wavevectors, interpolated by phonopy from a superlattice that is at least 11 Å across. The LO–TO splitting is from Born charges and ε∞ found by perturbation theory with r²SCAN+U.", "Stability: no mode is imaginary at the wavevectors that were calculated, and the interpolation finds none between them, though it can miss a weak instability to a uniform strain.", "At Γ the optical modes are at 248 (×2), 412, 505 (×2), 559 (×2), 614 and 616 cm⁻¹. That is without the field of a longitudinal wave, with which the highest is 712 cm⁻¹. No mode elsewhere is higher.", "On the zone's boundary, where a wave doubles the cell, the lowest mode at each point is 88 cm⁻¹ at q = (0, 0, 3/2), 273 cm⁻¹ at q = (0, 1/2, 1) and 284 cm⁻¹ at q = (1/2, 0, 1/2). The softest has 67% of its kinetic energy on Co and 33% on O, and moves the atoms mostly perpendicular to c. Here q is in the reciprocal axes of the conventional cell.", "The spectrum has no gap wider than 6 cm⁻¹.", "The mean frequency is 434 cm⁻¹. By element it is 357 for Li, 359 for Co and 511 for O. At 298 K the root-mean-square displacement along one axis, averaged over all directions, is 0.107 Å for Li, 0.049 Å for Co and 0.062 Å for O.", "The zero-point energy is 80.8 meV per atom, and the vibrational free energy, with it, is 67 meV per atom at 298 K, 3 at 600 K and −134 at 1000 K. At 298 K the entropy is 12.5 and the heat capacity at constant volume 17.3 J/(K·mol of atoms), which is 70% of 3R. These leave out anharmonicity and thermal expansion.", "Along (ζ, 0, 0), ζ = 0: 0 (×3), 248, 294, 412, 505 (×2), 559, 614, 616, 712; ζ = 3/8*: 251, 259, 283, 378, 396, 410, 502, 515, 529, 542, 577, 648; ζ = 3/4: 175, 198, 264, 284, 356, 402, 511, 513, 542, 552, 612, 651; ζ = 9/8*: 117, 138, 172, 243, 289, 445, 506, 514, 554, 561, 644, 688; ζ = 3/2: 273, 284, 302, 354, 417, 456, 459, 489, 541, 548, 593, 620.", "Along (ζ, ζ, 0), ζ = 0: as above; ζ = 1/6*: 179, 226, 290, 315, 366, 392, 518, 531 (×2), 557, 584, 667; ζ = 1/4: 264, 317, 346, 376, 387, 408, 494, 504, 543, 546, 565, 624; ζ = 1/3*: 285, 357, 370, 380, 405, 409, 482, 506, 514, 551, 569, 613; ζ = 1/2: 273, 284, 302, 354, 417, 456, 459, 489, 541, 548, 593, 620.", "Along (0, 0, ζ), ζ = 0: 0 (×3), 248 (×2), 505 (×2), 559 (×2), 564, 614, 707; ζ = 3/8*: 32 (×2), 62, 247 (×2), 505 (×2), 547, 560 (×2), 628, 705; ζ = 3/4*: 61 (×2), 117, 242 (×2), 503 (×2), 518, 561 (×2), 650, 700; ζ = 9/8*: 81 (×2), 156, 237 (×2), 495, 501 (×2), 563 (×2), 668, 692; ζ = 3/2: 88 (×2), 171, 235 (×2), 485, 501 (×2), 563 (×2), 680, 684."]}, "run_times": {"this_calculation": ["r²SCAN+U single point, 34 runs: from 5 s (4 atoms, 512 k-points) to 1.8 min (16 atoms, 128 k-points) on 4 vCPUs (Intel Xeon), summing to 21 min.", "r²SCAN+U DFPT permittivity and Born charges with their ground state (4 atoms, 500 k-points): 23 s on 4 vCPUs (Intel Xeon).", "phonopy, phonon spectrum and thermal properties from given force constants (4 atoms): 2 s on 4 vCPUs (AMD EPYC).", "phonopy, phonon dispersion from given force constants (4 atoms): 2 s on 4 vCPUs (AMD EPYC).", "Together these used 88 vCPU-minutes."]}}